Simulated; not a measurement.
{"formula": "V2WSi2", "space_group": "P4/mbm", "property": "optical response and colour of a metal", "method": {"name": "r²SCAN", "program": "dft", "known_error": "In our tests on 21 metals, its reflectance near 633 nm missed the measured one by 4 percentage points in the median, but by 19 to 28 in copper, TiN and AuAl₂, and in an earlier test by 38 in VN."}, "notes": ["The spectrum is that of independent particles, without local fields or spin–orbit coupling. The free electrons' damping isn't calculated, but taken as 0.1 eV. The transitions between bands are smeared by 0.1 eV, and their lifetimes, which would smooth peaks and dips, are left out.", "A reflectance is a flat surface's at normal incidence, and the colour is that of its mirror reflection in daylight. They and ε are means over polarisations. The film is free-standing and has that mean ε, and the sunlight is AM1.5G. The sphere is far smaller than the wavelength, and a value for a range is a mean over photon energy. The dip is the lowest clear local minimum from 390 to 750 nm, and its place is only rough.", "The lowest plasmon is taken as the first energy at which ε₁ rises through zero with an ε₂ under 2, or under 5 if that zero is sharp. The strongest peak of energy loss can lie far higher. Over 8 eV ε₁ often grazes zero, so the plasmon can be many eV wide, and another zero could have counted. Its energy hasn't been tested against measurement."], "values": {"unscreened_plasma_energy_of_free_electrons_eV": 3.77, "least_unscreened_plasma_energy_over_polarisations_eV": 3.18, "polarisation_of_plasmon_and_onset": "across c", "lowest_plasmon_eV": 21.73, "interband_onset_eV": null, "reflectance_percent": {"450 nm": 46, "550 nm": 49, "633 nm": 53, "650 nm": 53}, "permittivity_at_633_nm": {"ε1": 0.9, "ε2": 19}, "dip_in_reflectance": {"wavelength_nm": 480, "reflectance_percent": 44}, "interband_ε2": {"0.5 eV": 80, "0.75 eV": 40, "1 eV": 42, "1.25 eV": 33, "1.5 eV": 22, "2 eV": 19, "3 eV": 17, "5 eV": 9.6}, "colour_CIELAB": {"L*": 76, "a*": 3, "b*": 4, "C*": 5}, "sunlight_absorbed_by_an_opaque_piece_percent": 43, "daylight_through_a_10_nm_film_percent": 26, "width_of_hyperbolic_range_eV": 0.0, "absorption_of_a_small_sphere_in_water_um2_per_um3": {"400 to 700 nm": 14, "700 to 1350 nm": 5.4}, "mean_interband_ε2_from_800_to_2500_nm": 39}, "structure": {"cell": {"a": 6.443, "c": 3.219}, "sites": [["V", "4g", 0.1679, 0.6679, 0], ["W", "2b", 0, 0, 0.5], ["Si", "4h", 0.37, 0.87, 0.5]], "relaxed_in": "r²SCAN", "starting_structure": "a calculated one from the Alexandria database"}, "ground_state": {"method": "r²SCAN", "program": "dft", "energy_above_hull_meV_per_atom": 97, "magnetic_order": "none"}, "notes_on_the_results": {"notes": ["The free electrons' plasma energy is 3.77 eV (4.0 across c and 3.2 along c). The plasmon is given for light polarised across c, where the crystal conducts best. That polarisation's ε₁ first rises through zero at 1.67 eV, but with an ε₂ of 20 that is too damped to count as a plasmon. The lowest zero that is sharp, or has little loss, is the plasmon at 21.73 eV.", "Up to 8 eV, the mean ε₂ of the transitions between bands has a local peak of 12 at 6.4 eV. For light polarised across c, the ε₂ of the transitions between bands is already over 1 at 0.3 eV, the lowest energy that is looked at, so no onset is given. A clear window, in which it stays under 1 just above the plasmon, is looked for only where the plasmon lies under 5 eV.", "At 633 nm, by axis, ε is 2.4 + 20i across c and −2.2 + 19i along c. Depending on the polarisation, it reflects 51% across c and 55% along c, a contrast of 3 points by the unrounded values.", "The absorption of a small sphere of it in water has no strong, clear peak between 0.5 and 5 eV, but rises to 41 μm² per μm³ by 5 eV. The sphere's plasmon needs ε₁ near −3.5 and a small ε₂.", "From 1.68 eV to 2.23 eV, ε₁ is negative for one polarisation and positive for another, and that is the widest of several such stretches. But to count as hyperbolic it has to be larger in size than ε₂ in both, and no such range is 0.05 eV wide. Within that stretch it comes nearest at 1.92 eV, where ε is 2.4 + 20i across c and −2.3 + 20i along c."]}, "run_times": {"this_property": ["r²SCAN single point with independent-particle optics (10 atoms, 448 k-points, 112-point k-mesh for the optics, 123 bands, k·p interpolation between the k-points): 1.8 min on 4 vCPUs (Intel Xeon)."]}}